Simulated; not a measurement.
{"formula": "Ag2InSn2", "space_group": "P-1", "property": "orbital make-up of the electronic states", "method": {"name": "r²SCAN, with Löwdin's projections of the states", "program": "our DFT code", "known_error": "In our tests on 61 crystals, our DFT code and VASP agreed within 0.05 eV on a centre and 1 point on a share nine times in ten, but another choice of orbitals often changes a share by 10 to 60% of itself, and typically moves a centre by 0.1 eV, or by 0.3 for an early metal's d and 0.7 for a metal's p."}, "notes": ["Our DFT code projects the states on free atoms' orbitals, made orthogonal by Löwdin's method, and our own script averages over energy, so counts and shares are approximate.", "A shell's centre is the mean energy of the middle 80% of its filled states, over all its element's atoms, and its marks are the means around their 10% and 90% points. Its count includes its share of the bonds, so a formally empty shell has one too.", "Energies are from the Fermi level, and states are counted down to −12 eV, or −17 for In 5s, In 5p, Sn 5s and Sn 5p. A shell may have gaps between its marks, so its centre is a mean and needn't be a level. Weight in a distant band can pull a mark far out, and the centre too.", "Densities of states are of both spins, and are converged to about 5%, except beside narrow peaks and in dips. Those at the Fermi level are averaged over about 0.1 eV, so beside a steep edge they take in its tail.", "The rest of the states lies in shells that aren't named, such as most elements' outer s, or in no orbital, as between the atoms. Most metals' empty p shells aren't projected on, so their neighbours' counts and shares take in part of that weight.", "These states are calculated without spin–orbit coupling, which would split In 5p and Sn 5p.", "The remaining notes are on the crystal's structure and ground state.", "r²SCAN puts grey tin, the reference for Sn, about 0.1 eV per atom too far below white tin, the metal (against the real difference in Mehl et al., arXiv:2010.07168). So a metal's formation energy can be about 0.1 eV too high for each Sn atom, as our fit to measured intermetallics also finds, with a wide scatter. That changes its energy above the hull only where elemental Sn is a competing phase."], "structure": {"cell": {"a": 4.966, "b": 7.447, "c": 7.718, "alpha": 66.83, "beta": 67.31, "gamma": 70.2}, "sites": [["Ag", "2i", 0.2458, 0.4176, 0.0756], ["Ag", "2i", 0.25, 0.0063, 0.3136], ["In", "2i", 0.3413, 0.7906, 0.6892], ["Sn", "2i", 0.171, 0.1687, 0.8986], ["Sn", "2i", 0.2474, 0.605, 0.3541]], "relaxed_in": "r²SCAN", "starting_structure": "a calculated one from the Alexandria database"}, "values": {"filled_shells": {"Ag 4d": {"electrons_per_atom": 9.8, "centre_eV": -5.15, "lower_mark_eV": -6.1, "upper_mark_eV": -4.1}, "In 5s": {"electrons_per_atom": 1.4, "centre_eV": -5.25, "lower_mark_eV": -8.3, "upper_mark_eV": -1.2}, "In 5p": {"electrons_per_atom": 2.1, "centre_eV": -3.3, "lower_mark_eV": -7.8, "upper_mark_eV": -0.5}, "Sn 5s": {"electrons_per_atom": 1.6, "centre_eV": -6.92, "lower_mark_eV": -9.7, "upper_mark_eV": -2.1}, "Sn 5p": {"electrons_per_atom": 2.6, "centre_eV": -3.0, "lower_mark_eV": -7.3, "upper_mark_eV": -0.5}}, "states_at_the_fermi_level_per_eV_per_atom": 0.3, "mean_states_per_eV_per_atom_in_ranges_from_the_fermi_level": {"−1.5 to 0 eV": 0.42, "−0.3 to 0 eV": 0.35, "0 to 0.3 eV": 0.3, "0 to 1.5 eV": 0.35}, "shares_at_the_fermi_level_percent": {"Sn 5p": 47, "In 5p": 20, "Sn 5s": 10, "In 5s": 7, "Ag 4d": 6, "the rest": 11}, "states_at_the_fermi_level_per_eV_per_atom_of_its_element": {"Ag 4d": 0.041, "In 5s": 0.1, "In 5p": 0.3, "Sn 5s": 0.076, "Sn 5p": 0.35}}, "ground_state": {"method": "r²SCAN", "program": "our DFT code", "energy_above_hull_meV_per_atom": 127, "magnetic_order": "none"}, "notes_on_the_results": {"notes": ["Within 1.5 eV of the Fermi level the density of states, per eV and atom and averaged over about 0.1 eV, is highest (0.49) at −0.85 eV. Within 1.5 eV of the Fermi level it is lowest (0.29) at +0.10 eV."]}, "run_times": {"this_property": ["Our DFT code, r²SCAN single point with density of states (10 atoms, 288 k-points, 1,400-point k-mesh for the density of states): 1.7 min on 16 vCPUs (Intel Xeon)."]}}